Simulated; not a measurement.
{"formula": "TaNi2Te2Se", "space_group": "P2_1/m", "property": "relaxed structure and formation energy", "method": {"name": "r²SCAN+rVV10", "program": "dft", "known_error": "On layered crystals in our tests, it missed measured formation enthalpies by 0.08 eV per atom and volumes by 1.9% on average. Its competing phases and elements may have used any of our builds. Put on one zero, their energies agreed within 0.13 meV per atom in nine of ten, but about one magnetic run in fifty ended in another state."}, "notes": ["A learned potential took the relaxation's first steps, and DFT finished it. No distortion of lower symmetry was looked for, except any that an order of spins or orbitals brings, so the crystal may be unstable against one.", "The values with spin–orbit coupling rest on a further run, with no atom moved. All the others leave it out.", "The hull is built from a list of measured and predicted phases of these elements, in the same method. Most of those were relaxed by a learned potential and then loosely by DFT, which in a few left the potential's cell as it was.", "In our tests the cohesive energies of 22 transition metals missed by 0.4 eV per atom on average, and a compound carries its elements' errors in proportion.", "The states at the Fermi level are averaged over about 0.1 eV.", "A label such as Ni1 counts that element's sites, in the structure's order.", "Our list of phases has no other structure of this formula, so none was compared."], "values": {"formation_energy_eV_per_atom": -0.456, "energy_above_hull_meV_per_atom": 18, "cohesive_energy_eV_per_atom": 4.77, "band_gap_eV": 0.0, "states_at_fermi_level_per_eV_per_atom": 0.5, "unenhanced_sommerfeld_coefficient_mJ_per_K2_per_mol_of_atoms": 1.17, "density_g_per_cm3": 8.1, "volume_Å3_per_atom": 21.62, "magnetic_order": "none", "formation_energy_with_spin_orbit_eV_per_atom": -0.452, "band_gap_with_spin_orbit_eV": 0.0, "states_at_fermi_level_with_spin_orbit_per_eV_per_atom": 0.49, "dimensions_of_bonding": 2, "is_polar": false, "nearest_neighbours_Å": {"Ni–Se": 2.36, "Ni–Ni": 2.49, "Ta–Se": 2.49, "Ni–Te": 2.52}, "neighbours": {"Ni1": "2 Ni at 2.49 Å, 4 Te (2 at 2.52, 1 at 2.56 and 1 at 2.68 Å) and 3 Ta (1 at 2.64 and 2 at 2.70 Å)", "Ni2": "3 Se (2 at 2.36 and 1 at 2.38 Å), 1 Te at 2.57 Å, 2 Ni at 2.62 Å and 2 Ta at 2.81 Å [NiSe₃Te tetrahedron, angles 94 to 117°]", "Ta": "1 Se at 2.49 Å, 5 Ni (1 at 2.64, 2 at 2.70 and 2 at 2.81 Å) and 4 Te (2 at 2.77 and 2 at 2.90 Å) [1 more Te at 3.63 Å]", "Te1": "3 Ni (2 at 2.52 and 1 at 2.68 Å) and 2 Ta at 2.90 Å", "Te2": "2 Ni at 2.56 and 2.57 Å and 2 Ta at 2.77 Å", "Se": "3 Ni (2 at 2.36 and 1 at 2.38 Å) and 1 Ta at 2.49 Å"}, "shortest_distances_of_other_pairs_Å": {"Ta–Ta": 3.7}, "lowest_mixture_of_other_formulas": [{"formula": "TaNi2TeSe", "space_group": "Pnma", "share_of_atoms": 0.343, "formation_energy_eV_per_atom": -0.506, "structure_is_from": "the Materials Project"}, {"formula": "Ta2Ni3Te5", "space_group": "Pnma", "share_of_atoms": 0.294, "formation_energy_eV_per_atom": -0.415, "structure_is_from": "the Materials Project"}, {"formula": "Ni3Te4", "space_group": "Fd-3m", "share_of_atoms": 0.206, "formation_energy_eV_per_atom": -0.23, "structure_is_by_analogy": true}, {"formula": "Ta2NiSe5", "space_group": "Cmcm", "share_of_atoms": 0.157, "formation_energy_eV_per_atom": -0.833, "structure_is_from": "the Materials Project"}], "energy_above_that_mixture_meV_per_atom": 18}, "structure": {"cell": {"a": 7.346, "b": 3.698, "c": 10.045, "beta": 108.1}, "sites": [["Ni", "2e", 0.0448, 0.25, 0.433], ["Ni", "2e", 0.592, 0.25, 0.0879], ["Ta", "2e", 0.2115, 0.25, 0.7065], ["Te", "2e", 0.7126, 0.25, 0.4918], ["Te", "2e", 0.9606, 0.25, 0.1656], ["Se", "2e", 0.5583, 0.25, 0.8441]], "relaxed_in": "r²SCAN+rVV10", "before_relaxation": {"source": "a calculated one, made by putting other elements into a structure from the Materials Project or the Crystallography Open Database and relaxing it with the learned potential PET-OMat", "space_group": "P2_1/m", "cell": {"a": 7.679, "b": 3.717, "c": 10.263, "beta": 109.37}, "sites": [["Ni", "2e", 0.0408, 0.25, 0.4335], ["Ni", "2e", 0.5927, 0.25, 0.0886], ["Ta", "2e", 0.2158, 0.25, 0.7068], ["Te", "2e", 0.7193, 0.25, 0.492], ["Te", "2e", 0.9495, 0.25, 0.1674], ["Se", "2e", 0.5539, 0.25, 0.8462]]}}, "notes_on_the_results": {"notes": ["Through its 4 Te, Ni1 shares edges with 2 Ni and 3 Ta, and corners with 3 Ni (Ni–Te–Ni 95 to 102°) and 2 Ta. Through its 1 Te and 3 Se, Ni2 shares edges with 2 Ni and 2 Ta, and corners with 3 Ni (Ni–Se/Te–Ni 102 to 103°) and 1 Ta. Through its 4 Te and 1 Se, Ta shares edges with 5 Ni and 2 Ta, and corners with 3 Ni.", "The strongest bonds, judged by their lengths, form layers, and the shortest contact between those is Te–Te at 3.68 Å.", "The formation energy is relative to ferromagnetic fcc Ni, bcc Ta, trigonal Te and trigonal Se.", "No lower state came from starting with parallel or opposed spins."]}, "run_times": {"relaxation_and_ground_state": ["The learned potential PET-OMat, first guess at the structure, which DFT may not use (12 atoms): 9 s on 4 vCPUs (Intel Xeon).", "r²SCAN+rVV10 single point, 2 runs (12 atoms): 17 s (120 k-points, light settings) and 27 s (36 k-points, spin-polarised) on 4 vCPUs (Intel Xeon).", "r²SCAN+rVV10 single point, 15 runs (light settings): from 5 s (12 atoms, 140 k-points) to 79 s (24 atoms, 72 k-points, spin-polarised) on 16 vCPUs, summing to 6.9 min.", "r²SCAN+rVV10 relaxation, 2 runs (12 atoms): 30 s (144 k-points, 8 steps) and 47 s (336 k-points, 5 steps) on 16 vCPUs (Intel Xeon).", "r²SCAN+rVV10 single point with band energies (12 atoms, 168 k-points, bands at 270 k-points): 14 s on 16 vCPUs (AMD EPYC).", "r²SCAN+rVV10 single point with density of states (12 atoms, 80 k-points, 640-point k-mesh for the density of states): 11 s on 16 vCPUs (AMD EPYC).", "r²SCAN+rVV10+SOC single point with density of states (12 atoms, 80 k-points, 640-point k-mesh for the density of states): 43 s on 16 vCPUs (AMD EPYC).", "Together these used 2.5 vCPU-hours."]}}